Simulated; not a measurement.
{"formula": "MgGa4Al", "space_group": "C2/m", "property": "relaxed structure and formation energy", "method": {"name": "r²SCAN", "program": "dft", "known_error": "On alloys and other crystals with few anions or none in our tests, it missed measured formation enthalpies by 0.05 eV per atom and volumes by 1.5% on average. Its competing phases and elements may have used any of our builds. Put on one zero, their energies agreed within 0.13 meV per atom in nine of ten, but about one magnetic run in fifty ended in another state."}, "notes": ["DFT took every step of the relaxation. No distortion of lower symmetry was looked for, except any that an order of spins or orbitals brings, so the crystal may be unstable against one.", "The hull is built from a list of measured and predicted phases of these elements, in the same method. Most of those were relaxed by a learned potential and then loosely by DFT, which in a few left the potential's cell as it was.", "The states at the Fermi level are averaged over about 0.1 eV.", "A label such as Ga1 counts that element's sites, in the structure's order.", "The formation energy is relative to hcp Mg, α-Ga and fcc Al.", "Our list of phases has no other structure of this formula, so none was compared."], "caution": "Some of these results are doubtful; see the notes after them.", "values": {"formation_energy_eV_per_atom": 0.029, "energy_above_hull_meV_per_atom": 109, "cohesive_energy_eV_per_atom": 2.75, "band_gap_eV": 0.0, "states_at_fermi_level_per_eV_per_atom": 0.34, "unenhanced_sommerfeld_coefficient_mJ_per_K2_per_mol_of_atoms": 0.81, "density_g_per_cm3": 5.05, "volume_Å3_per_atom": 18.11, "magnetic_order": "none", "dimensions_of_bonding": 3, "is_polar": false, "nearest_neighbours_Å": {"Ga–Ga": 2.62, "Ga–Al": 2.76, "Mg–Ga": 2.93}, "neighbours": {"Mg": "10 Ga (4 at 2.93, 4 at 2.95 and 2 at 3.34 Å) and 2 Al at 3.03 Å", "Ga1": "5 Ga (4 at 2.62 to 2.87 and 1 at 3.33 Å), 2 Al at 2.80 Å and 3 Mg (2 at 2.95 and 1 at 3.34 Å)", "Ga2": "5 Ga (4 at 2.65 to 2.87 and 1 at 3.33 Å), 2 Al at 2.76 Å and 2 Mg at 2.93 Å", "Al": "8 Ga (4 at 2.76 and 4 at 2.80 Å) and 2 Mg at 3.03 Å"}, "shortest_distances_of_other_pairs_Å": {"Mg–Mg": 3.9, "Al–Al": 3.9}, "lowest_mixture_of_other_formulas": [{"formula": "Mg2Ga5", "space_group": "I4/mmm", "share_of_atoms": 0.583, "formation_energy_eV_per_atom": -0.137, "structure_is_from": "the Materials Project"}, {"formula": "Ga", "share_of_atoms": 0.25}, {"formula": "Al", "share_of_atoms": 0.167}], "energy_above_that_mixture_meV_per_atom": 109}, "structure": {"cell": {"a": 10.783, "b": 3.902, "c": 6.052, "beta": 121.43}, "sites": [["Mg", "2a", 0, 0, 0], ["Ga", "4i", 0.3409, 0, 0.1264], ["Ga", "4i", 0.3469, 0, 0.5819], ["Al", "2c", 0, 0, 0.5]], "relaxed_in": "r²SCAN", "before_relaxation": {"source": "a calculated one from the Alexandria database", "space_group": "C2/m", "cell": {"a": 9.457, "b": 4.717, "c": 5.724, "beta": 119.4}, "sites": [["Mg", "2a", 0, 0, 0], ["Ga", "4i", 0.3327, 0, 0.0887], ["Ga", "4i", 0.3353, 0, 0.584], ["Al", "2c", 0, 0, 0.5]]}}, "notes_on_the_results": {"notes": ["The crystal's relaxation moved far from the starting structure.", "Started from a learned potential's guess instead, DFT relaxes the crystal into another form, which isn't clearly lower.", "No moments survive from a start with parallel spins."]}, "run_times": {"relaxation_and_ground_state": ["The learned potential PET-MAD, first guess at the structure, which DFT may not use (6 atoms): 13 s on 4 vCPUs (AMD EPYC).", "r²SCAN single point, 7 runs (6 atoms): from 5 s (100 k-points, spin-polarised) to 17 s (320 k-points, spin-polarised, light settings) on 4 vCPUs, summing to 65 s.", "r²SCAN relaxation, 4 runs (6 atoms): from 8 s (384 k-points, 7 steps) to 26 s (864 k-points, 11 steps) on 16 vCPUs, summing to 76 s.", "r²SCAN relaxation, 3 runs (6 atoms): from 7 s (135 k-points, 10 steps) to 12 s (135 k-points, 14 steps) on 4 vCPUs (AMD EPYC), summing to 29 s.", "r²SCAN single point with band energies (6 atoms, 420 k-points, bands at 543 k-points): 5 s on 16 vCPUs (AMD EPYC).", "Together these used 29 vCPU-minutes."]}}